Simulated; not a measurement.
{"subject": "Segregation of N to the coincidence interface of Ir(111) with bcc Ta(110)", "series": ["Guests at the coincidence interface of Ir(111) with bcc Ta(110), in which the guest changes", "N at the interfaces of Ir (fcc), in which the other material or the faces that meet changes"], "method": "Plane-wave PAW r²SCAN, at a cutoff of 570 eV, with no spin–orbit coupling, zero-point energy or entropy. The periodic cell has 112 sites and one guest for every 0.77 nm² of the interface, 8.2 Å from its images. Its size is fixed, and its second interface, whose atoms are held, is 13.4 Å away across the Ir. The learned potential PET-MAD proposed forms at the interface from 72 starts. r²SCAN relaxed 4 of those forms, mostly the likeliest to be lowest. The perfect crystal, in a cell of 108 sites, was searched likewise. The starts had the guest both on sites and in holes, and an atom that it replaces goes to the perfect crystal. A guest beside a vacancy wasn't tried, and a large one may lie lower there. Nor was it tried on the sites of the Ta or inside that, where it may lie lower. Relaxations ran to 0.015 eV/Å, looser than the program's default, on 5 k-points with a Gaussian smearing of 0.25 eV. Each energy is a single point on 33 k-points, at a smearing of 0.15 eV, with a search for lower electronic states, extrapolated to no smearing. In those the program solves a few k-points and interpolates to the rest, which isn't its default, and the search's trials take a coarser mesh. The other cells' meshes are about as dense. The other methods are such single points on r²SCAN's lowest structures, scaled to their own volume of Ir: PBEsol (480 eV, lengths × 0.9959) and RPBE (480 eV, lengths × 1.011). Neighbours are an element's atoms up to 1.25 times as far as its nearest. A segregation energy is a form's energy less that of the guest's lowest form in the perfect crystal, so a negative one means that the interface binds it. Whether the guest would dissolve or precipitate isn't tested.", "known_errors": "In our tests on 6 cases at interfaces, twice the area moved the lowest segregation energy by 0.04 eV on average (8% of the mean size, and at most 0.11 eV), and the change in the work of separation by 0.07 eV on average (8% of the mean size, and at most 0.18 eV). Harder searches on other potentials found a form over 0.05 eV lower, in the bulk or at the interface, in none of 20 random cases, and on the faces in 4 of 20. None of those tests had a compound wire or SiO2. ", "lab_check": "Too few measurements could be compared to pass or fail our segregation energies at interfaces. Against the only one, a loosely measured enthalpy at Al's interface with Al₂O₃, r²SCAN bound the guest too weakly, by 57% of the measured size.", "clean_interface": {"method": "r²SCAN", "surface_cells_of_wire_and_partner": [6, 5], "angle_between_their_shortest_lattice_vectors_deg": 19.5, "wire_strain_percent": 0, "partner_principal_strains_percent": [0.8, -1.3], "wire_thickness_A": 13.4, "partner_thickness_A": 9.3, "wire_atoms_in_a_full_layer": 12, "wire_atoms_added_at_the_interface": 0, "wires_outer_layers": [{"atoms": 12, "spacing_from_the_partners_first_layer_A": 2.3}], "pairs_across_the_interface": {"Ir-Ta": {"shortest_A": 2.51, "within_3.73_A": {"pairs_per_nm2": 52.1, "mean_A": 3.0}}}, "work_of_separation_J_m2": 5.7, "work_of_parting_one_layer_within_the_wire_J_m2": 3.67, "found_by": "learned potentials' searches over translations and the number of the wire's atoms, with the lowest forms relaxed in r²SCAN. The orientation and termination were chosen, and the interface was kept sharp."}, "doubts": ["Some of these results are doubtful; see the notes after them."], "in_the_perfect_crystal": [{"form": "interstitial", "r²SCAN": {"nearest_site_of_the_clean_cell_A": 1.66, "guest_to_neighbours_A": {"Ir": [1.9, 1.9, 1.9, 1.9]}, "guest_Voronoi_volume_A3": 10.3, "largest_move_of_the_host_A": 0.24, "guest_Bader_charge_e": -0.93}}, {"form": "in place of Ir", "r²SCAN": {"site_without_the_guest": {"neighbours": "12 Ir at a mean 2.72 Å", "Voronoi_volume_A3": 14.2}, "guest_off_that_site_A": 1.07, "guest_to_neighbours_A": {"Ir": [1.96, 1.96, 1.96]}, "guest_Voronoi_volume_A3": 13.2, "largest_move_of_the_host_A": 0.06, "guest_Bader_charge_e": -0.76, "above_the_lowest_eV": 0.93}}], "at_the_interface": [{"form": "interstitial, 1.5 Å from the plane, towards the Ta", "such_places_per_nm2": 2.6, "r²SCAN": {"nearest_site_of_the_clean_cell_A": 1.71, "guest_to_neighbours_A": {"Ta": [2.02, 2.02, 2.03, 2.17, 2.17]}, "guest_Voronoi_volume_A3": 10.7, "largest_move_of_the_host_A": 0.34, "guest_Bader_charge_e": -1.72, "segregation_energy_eV": -4.91}}, {"form": "interstitial, 1.5 Å from the plane, towards the Ta", "such_places_per_nm2": 2.6, "r²SCAN": {"nearest_site_of_the_clean_cell_A": 1.63, "guest_to_neighbours_A": {"Ta": [2.01, 2.02, 2.03, 2.15, 2.18]}, "guest_Voronoi_volume_A3": 10.6, "largest_move_of_the_host_A": 0.39, "guest_Bader_charge_e": -1.72, "segregation_energy_eV": -4.72}}, {"form": "interstitial, 1.5 Å from the plane, towards the Ta", "such_places_per_nm2": 2.6, "r²SCAN": {"nearest_site_of_the_clean_cell_A": 1.64, "guest_to_neighbours_A": {"Ta": [2.01, 2.02, 2.03, 2.17, 2.18]}, "guest_Voronoi_volume_A3": 10.6, "largest_move_of_the_host_A": 0.38, "guest_Bader_charge_e": -1.72, "segregation_energy_eV": -4.67}}], "lowest_form": {"segregation_energy_eV": {"r²SCAN": -4.91, "PBEsol": -4.9, "RPBE": -4.57}, "agreement": "The methods agree on the sign. In r²SCAN, PBEsol and RPBE the interface binds the guest. They span 0.34 eV, or 7% of the largest."}, "cohesion": {"method": "The cell is parted between its two materials by 13 Å of vacuum, with a dipole correction, and relaxed. The change in the work of separation is the guest's energy on the faces less that in its lowest form at the interface (Rice and Wang's measure), so a positive one strengthens it and a negative one embrittles it. This is ideal brittle parting, with no plasticity, and it matters only as far as the guest gathers there. r²SCAN relaxed 4 of the potential's forms on the faces. The two materials stay joined at the cell's second interface.", "lab_check": "This sort missed its lab check, of the sign of a guest's effect on adhesion. With the guest in the lowest form that counted on either face, r²SCAN (in some cases r²SCAN+rVV10) had the right sign in 12 of 13 cases where it lowers a measured adhesion, and in 6 of 11 where it raises one (3 of 11 before we found values on oxides' faces unsound, and stopped counting them). With the guest kept on the wire's face those were 9 of 13 and 9 of 11. Most of the measurements are loose, and a bare face can be far more reactive than a real one.", "doubts": ["Some of these results are doubtful; see the notes after them."], "with_the_guest_on_the_face_of_the_wire": {"form": "added, 1.1 Å beyond the outermost plane of the face of Ir", "r²SCAN": {"guest_to_neighbours_A": {"Ir": [1.94, 1.94, 1.94]}, "largest_move_of_the_host_A": 0.11, "guest_Bader_charge_e": -0.79, "change_in_work_function_eV": 0.03, "segregation_energy_eV": -3.08}, "change_in_work_of_separation_eV_per_guest": {"r²SCAN": 1.82, "PBEsol": 1.64, "RPBE": 1.5}, "at_this_coverage": {"r²SCAN": {"J_m2": 0.38, "percent_of_the_clean_work": 6.7}}, "agreement": "The methods agree on the sign. In r²SCAN, PBEsol and RPBE it raises the work of this parting, which isn't the easiest. They span 0.32 eV, or 18% of the largest."}, "with_the_guest_on_the_face_of_the_other_material": {"form": "added, 0.3 Å beyond the outermost plane of the face of Ta", "r²SCAN": {"guest_to_neighbours_A": {"Ta": [2.01, 2.01, 2.23, 2.23, 2.45]}, "largest_move_of_the_host_A": 0.36, "guest_Bader_charge_e": -1.72, "change_in_work_function_eV": -0.13, "segregation_energy_eV": -6.09}, "change_in_work_of_separation_eV_per_guest": {"r²SCAN": -1.19, "PBEsol": -1.03, "RPBE": -1.13}, "at_this_coverage": {"r²SCAN": {"J_m2": -0.25, "percent_of_the_clean_work": -4.4}}, "agreement": "The methods agree on the sign. In r²SCAN, PBEsol and RPBE it lowers the work of separation of the interface. They span 0.16 eV, or 13% of the largest."}, "notes_on_the_results": {"doubts": ["The clean Ir parts more easily within itself, so this isn't where the joint would break, and its own atoms may also gain by staying on the other face."]}}, "structure": {"about": "The lowest form at the interface, relaxed in r²SCAN, in Å, from the guest outwards. The interface is normal to z.", "cell": [[-4.078, 7.063, 0.0], [-6.797, -7.063, 0.0], [-0.947, -0.616, 22.764]], "atoms": "N 0.00 0.00 0.00; Ta -1.78 0.84 -0.46; Ta -0.01 -0.02 2.02; Ta 1.78 -0.87 -0.45; Ta 1.00 1.89 -0.35; Ta -0.96 -1.91 -0.38; Ir -1.25 0.03 -2.83; Ir 1.45 0.12 -2.80; Ta 2.48 1.39 2.03; Ir 0.16 -2.30 -2.64; Ta -0.55 2.81 2.03; Ta -2.49 -1.42 2.02; Ta 0.54 -2.84 2.03; Ir 0.02 2.45 -2.60; Ta -3.03 1.41 2.02; Ta 3.02 -1.45 2.03; Ta -2.03 3.52 -0.36; Ta 3.98 0.82 -0.34; Ta -4.01 -0.81 -0.35; Ir -2.62 -2.24 -2.60; Ir 2.76 2.37 -2.60; Ir -2.66 2.41 -2.68; Ir 2.82 -2.26 -2.67; Ta -1.55 0.70 4.33; Ta 1.51 -0.75 4.35; Ir -3.96 0.16 -2.67; Ta 0.92 2.09 4.31; Ta -3.38 -3.52 -0.36; Ta -0.97 -2.12 4.32; Ta 0.38 4.89 -0.37; Ta -0.37 -4.93 -0.34; Ir 4.19 0.00 -2.70; Ta 1.89 4.21 2.00; Ir 0.08 0.89 -4.96; Ta -1.90 -4.23 2.01; Ir -1.24 -1.53 -4.96; Ir 1.47 -1.48 -4.95; Ir -1.36 -4.62 -2.64; Ir 1.54 4.76 -2.65; Ir -2.61 0.86 -4.97; Ir 2.84 0.85 -4.94; Ta -5.45 -0.01 2.00; Ta 3.91 0.68 4.31; Ta -3.95 -0.72 4.32; Ta -2.05 3.51 4.35; Ir 1.45 3.21 -4.90; Ir -1.29 3.23 -4.94; Ir 0.08 -3.86 -4.92; Ir -3.96 -1.47 -4.91; Ta 0.40 4.92 4.31; Ta -3.41 -3.55 4.33; Ta -0.44 -4.95 4.31; Ta -0.05 -0.04 6.66; Ir -2.64 -3.82 -4.92; Ta 2.33 1.44 6.62; Ir 0.11 -0.70 -7.15; Ta -0.53 2.71 6.66; Ta 0.52 -2.77 6.65; Ta -2.42 -1.47 6.67; Ir 0.13 5.54 -4.94; Ir -1.26 1.66 -7.15; Ta -3.11 1.44 6.62; Ta 3.02 -1.47 6.67; Ir 1.47 1.65 -7.14; Ir -2.61 -0.71 -7.15; Ir 2.83 -0.71 -7.14; Ir -1.26 -3.07 -7.15; Ir 1.45 -3.06 -7.15; Ir -1.27 -6.19 -4.91; Ta 1.88 4.30 6.65; Ta -1.89 -4.35 6.66; Ir 0.10 3.99 -7.14; Ir 4.18 1.65 -7.13; Ta -5.49 -0.04 6.66; Ir 2.81 4.01 -7.13; Ir 0.10 -5.41 -7.14; Ir 0.57 1.09 8.94; Ir -0.81 -1.35 8.93; Ir -2.10 1.01 8.89; Ir 1.83 -1.29 8.94; Ir -1.25 0.10 -9.35; Ir 1.48 0.08 -9.35; Ir 3.34 1.01 8.89; Ir 0.10 -2.27 -9.35; Ir 0.11 2.43 -9.35; Ir 1.47 6.36 -7.13; Ir -0.87 3.47 9.03; Ir -3.61 -1.29 8.94; Ir 0.52 -3.75 8.98; Ir 1.88 3.31 8.98; Ir -2.23 -3.60 9.03; Ir -2.62 -2.28 -9.35; Ir -2.62 2.43 -9.36; Ir 2.82 -2.28 -9.35; Ir 2.83 2.44 -9.35; Ir -3.96 0.08 -9.35; Ir 4.19 0.10 -9.34; Ir -1.25 -4.63 -9.36; Ir 1.46 4.79 -9.35; Ir 0.54 5.71 8.93; Ir -0.78 -5.98 8.94; Ir -0.81 0.23 11.21; Ir 1.90 0.26 11.18; Ir 0.52 -2.12 11.21; Ir 0.50 2.63 11.22; Ir -2.22 -2.07 11.22; Ir -2.19 2.59 11.21; Ir -3.54 0.26 11.18; Ir 3.22 -2.07 11.23; Ir 3.25 2.59 11.20; Ir -0.86 -4.44 11.22; Ir 4.63 0.23 11.20; Ir 1.88 4.94 11.21"}, "notes_on_the_results": {"doubts": ["In its lowest form at the interface the guest has slipped into or just under the first layer of the Ta, and deeper places there may be lower still."]}, "run_times": ["relaxations with the learned potential PET-MAD, which propose the guest's sites, 4 runs (108 to 112 atoms): 73 to 174 s each on 16 vCPUs (AMD EPYC).", "r²SCAN relaxation, 9 runs (108 to 113 atoms): 135 to 3,344 s each on 8 vCPUs (AMD EPYC, Intel Xeon).", "r²SCAN single point, with a search for lower electronic states, in the DFT code, 7 runs (108 to 113 atoms): 302 to 2,789 s each on 16 vCPUs (AMD EPYC, Intel Xeon, Intel Xeon 6975P-C).", "r²SCAN single point, with a search for lower electronic states, in the DFT code, 2 runs (109 to 112 atoms): 39 to 77 s each on one H200.", "r²SCAN single point, with a search for lower electronic states, in the DFT code (108 atoms): 45 s on one H100.", "PBEsol stresses of the perfect crystal, for its lattice, in the DFT code (1 atoms): 5 s on 16 vCPUs (AMD EPYC).", "PBEsol single point, with a search for lower electronic states, in the DFT code (109 atoms): 26 s on one H100.", "PBEsol single point, with a search for lower electronic states, in the DFT code, 2 runs (108 to 112 atoms): 21 to 32 s each on one H200.", "RPBE stresses of the perfect crystal, for its lattice, in the DFT code (1 atoms): 5 s on 16 vCPUs (AMD EPYC).", "RPBE single point, with a search for lower electronic states, in the DFT code, 3 runs (108 to 112 atoms): 22 to 31 s each on one H200.", "PBEsol single point, with a search for lower electronic states, in the DFT code, 4 runs (112 to 113 atoms): 526 to 1,432 s each on 16 vCPUs (AMD EPYC, Intel Xeon).", "RPBE single point, with a search for lower electronic states, in the DFT code, 4 runs (112 to 113 atoms): 478 to 1,115 s each on 16 vCPUs (AMD EPYC, Intel Xeon).", "r²SCAN relaxation (112 atoms): 18 s on one H200.", "r²SCAN relaxation, 5 runs (112 to 113 atoms): 505 to 1,627 s each on 16 vCPUs (AMD EPYC, AMD EPYC 9755, Intel Xeon)."]}